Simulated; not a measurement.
{"formula": "CaYF5", "space_group": "C2/c", "property": "electric field gradients and quadrupole couplings", "method": {"name": "r²SCAN", "program": "dft", "known_error": "In our tests on 74 crystals, 83 quadrupole couplings of various elements lay typically 10% from the measured ones, and within 25% four times in five, though small ones can be far off."}, "notes": ["The gradients are for atoms at rest. Vzz is the tensor's principal value of largest size. A coupling is the size of eQVzz/h, for the isotope's tabulated quadrupole moment Q (Stone, IAEA, INDC(NDS)-0833, 2021). A site's number counts its element's sites in the structure's order.", "The remaining notes are on the crystal's structure and ground state.", "The gap of a halide in r²SCAN is typically 25 to 35% too narrow, by our tests."], "caution": "Some of these results are doubtful; see the notes after them.", "values": {"sites": {"Ca": {"Vzz_1e21_V_per_m2": 2.26, "asymmetry": 0.05, "Vzz_axis": "at 59° to its shortest bond (to F)", "isotope": "43Ca", "quadrupole_coupling_size_MHz": 2.23, "highest_NQR_line_MHz": 0.478}, "Y": {"Vzz_1e21_V_per_m2": 6.21, "asymmetry": 0.19}, "F1": {"Vzz_1e21_V_per_m2": 3.13, "asymmetry": 0.99}, "F2": {"Vzz_1e21_V_per_m2": -1.2, "asymmetry": 0.15}, "F3": {"Vzz_1e21_V_per_m2": -3.8, "asymmetry": 0.41}}}, "structure": {"cell": {"a": 4.204, "b": 15.231, "c": 5.536, "beta": 94.11}, "sites": [["Ca", "4e", 0, 0.1804, 0.25], ["Y", "4e", 0, 0.4222, 0.25], ["F", "4e", 0, 0.8721, 0.25], ["F", "8f", 0.0019, 0.3054, 0.9957], ["F", "8f", 0.2406, 0.4576, 0.6119]], "relaxed_in": "r²SCAN", "starting_structure": "a guess, made by putting other elements into another crystal's structure, and relaxing or resizing it with learned potentials"}, "ground_state": {"method": "r²SCAN", "program": "dft", "energy_above_hull_meV_per_atom": 51, "magnetic_order": "none"}, "notes_on_the_results": {"notes": ["Where the asymmetry is near 1, Vzz's sign and axis say little."]}, "run_times": {"this_property": ["r²SCAN single point with electric field gradients (14 atoms, 216 k-points): 20 s on 4 vCPUs (AMD EPYC)."]}}